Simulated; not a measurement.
{"formula": "Ti4Rh7Si6", "space_group": "Im-3m", "property": "Bader charges", "method": {"name": "r²SCAN, with Bader's analysis of the density", "program": "our DFT code", "known_error": "In our tests on over 100 crystals, our DFT code's and VASP's mean charges of an element differed by 0.01 e in the median, and by about 0.3 e at most, in perchlorates, where our DFT code's match a calculation with all the electrons."}, "notes": ["Sites are numbered by element in the order of the structure's list, and are given only where an element's atoms differ by 0.05 e or more.", "A Bader charge is not an oxidation state: in a salt it's usually smaller, and in an alloy it also counts how the atoms share the space.", "Our own script averages the atoms' charges, and gives any maximum of the density on a bond between two like atoms of a non-metal or metalloid to those atoms.", "Electrons between the atoms, as in an electride, count as an atom's unless the density has a maximum there."], "structure": {"cell": {"a": 7.834}, "sites": [["Ti", "8c", 0.25, 0.25, 0.25], ["Rh", "2a", 0, 0, 0], ["Rh", "12d", 0.25, 0, 0.5], ["Si", "12e", 0.3159, 0, 0]], "relaxed_in": "r²SCAN", "starting_structure": "a calculated one from the Alexandria database"}, "values": {"mean_charges_e": {"Ti": 1.55, "Rh": -1.12, "Si": 0.27}, "charges_of_unlike_sites_e": {"Rh1": -1.2, "Rh2": -1.1}, "mean_basin_volumes_Å3": {"Ti": 9.9, "Rh": 17.4, "Si": 13.2}}, "ground_state": {"method": "r²SCAN", "program": "our DFT code", "energy_above_hull_meV_per_atom": 47, "magnetic_order": "none"}, "run_times": {"this_property": ["Our DFT code, r²SCAN single point with Bader charges (17 atoms, 8×8×8 k-mesh): 34 s on 4 vCPUs (AMD EPYC)."]}}